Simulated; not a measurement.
{"formula": "RbCd2ScBr8", "space_group": "C2/m", "property": "band gap", "method": {"name": "HSE06, without phonons or spin–orbit coupling, but for the values that name the coupling", "program": "dft", "known_error": "In our tests on 31 oxides and halides of Zn, Cd, Ga, In, Ge, Sn or Sb, HSE06's gap was nearly always narrower than the measured one, by 0.55 eV on average."}, "notes": ["The change that spin–orbit coupling makes to the gap is from HSE06 made self-consistent with it.", "Coordinates of k are in the reciprocal axes of the conventional cell."], "values": {"band_gap_eV": 3.58, "gap_type": "indirect", "valence_top_at": "Γ", "conduction_bottom_at": "zone-boundary point k = (1, 0, −0.5)", "least_direct_gap_eV": 3.68, "least_direct_gap_at": "zone-boundary point k = (1, 0, −0.5)", "band_gap_with_spin_orbit_eV": 3.44, "least_direct_gap_with_spin_orbit_eV": 3.63}, "structure": {"cell": {"a": 10.975, "b": 7.595, "c": 9.595, "beta": 98.55}, "sites": [["Rb", "2a", 0, 0, 0], ["Cd", "4i", 0.3757, 0, 0.7159], ["Sc", "2c", 0, 0, 0.5], ["Br", "4i", 0.2351, 0, 0.4713], ["Br", "4i", 0.3158, 0, 0.9585], ["Br", "8j", 0.0412, 0.2411, 0.7015]], "relaxed_in": "r²SCAN+rVV10", "starting_structure": "a calculated one from the Alexandria database"}, "ground_state": {"method": "r²SCAN+rVV10", "program": "dft", "energy_above_hull_meV_per_atom": 83, "band_gap_eV": 2.68, "magnetic_order": "none"}, "run_times": {"this_property": ["HSE06 single point with band energies, 2 runs (12 atoms): 20 s (30 k-points, bands at 5 k-points) and 22 s (16 k-points, bands at 4 k-points) on 16 vCPUs (Intel Xeon).", "r²SCAN+SOC single point with band energies (12 atoms, 18 k-points, with a search for the band edges over many further k-points): 8 s on 16 vCPUs (Intel Xeon).", "HSE06+SOC single point with band energies (12 atoms, 16 k-points, bands at 1 k-point): 33 s on 32 vCPUs (Intel Xeon).", "r²SCAN single point, 2 runs (12 atoms): 7 s (30 k-points) and 15 s (100 k-points) on 4 vCPUs (Intel Xeon).", "r²SCAN single point with band energies (12 atoms, 30 k-points, bands at 79 k-points): 10 s on 16 vCPUs (Intel Xeon).", "r²SCAN single point with band energies, 2 runs (12 atoms, 30 k-points, bands at 22 k-points): 11 to 12 s each on 4 vCPUs (AMD EPYC).", "Together these used 37 vCPU-minutes."]}}